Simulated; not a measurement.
{"formula": "ZnAl2Te4", "space_group": "P-42m", "property": "dielectric response", "method": {"name": "r²SCAN perturbation theory for the field, and r²SCAN+rVV10 finite displacements for the vibrations, at 0 K", "program": "dft", "known_error": "In our tests against measurements, in r²SCAN, electronic permittivities of main-group and closed-shell compounds were typically 4% too high (65 crystals), and static ones under 20 were 4% off (85, mostly measured at room temperature)."}, "notes": ["The indices and the reflectance, at normal incidence, hold well below the gap and above the vibrations, and the polarisability is by Clausius and Mossotti's relation. A single permittivity is a mean over directions, and the single index and the reflectance follow from the mean electronic permittivity. The principal indices are listed lowest first, and the birefringence is their spread.", "Tensors have x along a and y in the plane of a and b, and a Born tensor is that of the atom at its site's listed position, with a row for each direction of the field.", "The listed frequencies are harmonic, at Γ and transverse, with each degenerate set given once. Stability away from Γ wasn't calculated.", "The static permittivity is for a cell that keeps its shape, so it leaves out any part from a piezoelectric strain.", "The values leave out spin–orbit coupling.", "The remaining notes are on the crystal's structure and ground state.", "The gap in r²SCAN+rVV10 is typically 20 to 30% too narrow, by our tests.", "With spin–orbit coupling a gap in r²SCAN+rVV10 is usually too narrow, so it needn't be nearer the real one than the gap without."], "caution": "The crystal's structure or ground state is in some doubt; see the notes after the results.", "structure": {"cell": {"a": 5.91, "c": 6.054}, "sites": [["Zn", "1a", 0, 0, 0], ["Al", "2f", 0.5, 0, 0.5], ["Te", "4n", 0.2668, 0.2668, 0.235]], "relaxed_in": "r²SCAN+rVV10", "starting_structure": "a calculated one from the Alexandria database"}, "values": {"static_permittivity": 9.86, "electronic_permittivity": 7.42, "ionic_permittivity": 2.44, "refractive_index": 2.72, "principal_refractive_indices": [2.72, 2.72, 2.731], "birefringence": 0.011, "reflectance_below_the_gap": 0.214, "electronic_polarisability_Å3_per_formula_unit": 34.4, "static_permittivity_tensor": [[9.77, 0, 0], [0, 9.77, 0], [0, 0, 10.0]], "electronic_permittivity_tensor": [[7.4, 0, 0], [0, 7.4, 0], [0, 0, 7.46]], "born_charges_e": [{"site": "Zn", "mean": 2.01, "tensor": [[1.83, 0, 0], [0, 1.83, 0], [0, 0, 2.37]]}, {"site": "Al", "mean": 2.4, "tensor": [[2.76, 0, 0], [0, 2.3, 0], [0, 0, 2.13]]}, {"site": "Te", "mean": -1.7, "tensor": [[-1.73, 0.52, -0.43], [0.52, -1.73, -0.43], [-0.33, -0.33, -1.66]]}], "infrared_active_frequencies_cm-1": [62, 71, 83, 160, 180, 269, 327, 358], "permittivity_that_each_adds": [0.0, 0.24, 0.09, 0.39, 0.31, 1.1, 0.09, 0.22], "other_optical_frequencies_cm-1": [70, 119, 147, 149, 289], "highest_polar_longitudinal_frequency_cm-1": 374}, "ground_state": {"method": "r²SCAN+rVV10", "program": "dft", "energy_above_hull_meV_per_atom": 6, "magnetic_order": "none"}, "notes_on_the_results": {"notes": ["Of the 2.44 that the ions add to the mean permittivity, 1.10 comes from the vibration at 269 cm⁻¹ (kinetic energy 84% Al and 16% Te), 0.39 from that at 160 cm⁻¹ (62% Zn and 38% Te) and 0.31 from that at 180 cm⁻¹ (65% Zn and 34% Te). The lowest vibration that adds 0.1 or more is at 71 cm⁻¹ (73% Te and 27% Zn), and adds 0.24. The polar vibrations' mean frequency, weighted by what each adds and taken over inverse squares, is 153 cm⁻¹.", "The lowest optical vibration's kinetic energy is 71% Te and 21% Zn, and the highest one's 91% Al.", "The remaining notes are on the crystal's structure and ground state.", "The crystal lies 6 meV per atom above another structure of this formula, a measured one (COD 1537369) in space group I-4."]}, "run_times": {"this_property": ["r²SCAN+rVV10 finite-difference Γ-point phonons with their ground state (7 atoms, 5×5×5 k-mesh): 25 s on 16 vCPUs (AMD EPYC).", "r²SCAN DFPT permittivity and Born charges with their ground state (7 atoms, 5×5×5 k-mesh, further k-points of its own for the field's response): 38 s on 16 vCPUs (Intel Xeon).", "Together these used 17 vCPU-minutes."]}}